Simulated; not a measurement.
{"formula": "La5O4F7", "space_group": "C2", "property": "electric field gradients and quadrupole couplings", "method": {"name": "r²SCAN", "program": "dft", "known_error": "In our tests on 74 crystals, 83 quadrupole couplings of various elements lay typically 10% from the measured ones, and within 25% four times in five, though small ones can be far off."}, "notes": ["The gradients are for atoms at rest. Vzz is the tensor's principal value of largest size. A coupling is the size of eQVzz/h, for the isotope's tabulated quadrupole moment Q (Stone, IAEA, INDC(NDS)-0833, 2021). A site's number counts its element's sites in the structure's order.", "The remaining notes are on the crystal's structure and ground state.", "The gap in r²SCAN is typically 20 to 30% too narrow, by our tests."], "caution": "Some of these results are doubtful; see the notes after them.", "values": {"sites": {"La1": {"Vzz_1e21_V_per_m2": -5.02, "asymmetry": 0.93, "Vzz_axis": "towards a neighbouring O", "isotope": "139La", "quadrupole_coupling_size_MHz": 25.0, "highest_NQR_line_MHz": 4.87}, "La2": {"Vzz_1e21_V_per_m2": 4.4, "asymmetry": 0.27, "Vzz_axis": "at 81° to its shortest bond (to O)", "isotope": "139La", "quadrupole_coupling_size_MHz": 21.9, "highest_NQR_line_MHz": 4.66}, "La3": {"Vzz_1e21_V_per_m2": 12.9, "asymmetry": 0.45, "Vzz_axis": "at 63° to its shortest bond (to O)", "isotope": "139La", "quadrupole_coupling_size_MHz": 64.1, "highest_NQR_line_MHz": 13.5}, "La4": {"Vzz_1e21_V_per_m2": 7.82, "asymmetry": 0.63, "Vzz_axis": "at 69° to its shortest bond (to O)", "isotope": "139La", "quadrupole_coupling_size_MHz": 39.0, "highest_NQR_line_MHz": 8.0}, "La5": {"Vzz_1e21_V_per_m2": 14.3, "asymmetry": 0.81, "Vzz_axis": "at 83° to its shortest bond (to O)", "isotope": "139La", "quadrupole_coupling_size_MHz": 71.3, "highest_NQR_line_MHz": 14.2}, "O1": {"Vzz_1e21_V_per_m2": -0.31, "asymmetry": 0.91, "isotope": "17O", "quadrupole_coupling_size_MHz": 0.193, "highest_NQR_line_MHz": 0.052}, "O2": {"Vzz_1e21_V_per_m2": 0.23, "asymmetry": 0.01, "isotope": "17O", "quadrupole_coupling_size_MHz": 0.142, "highest_NQR_line_MHz": 0.043}, "O3": {"Vzz_1e21_V_per_m2": 0.5, "asymmetry": 0.92, "isotope": "17O", "quadrupole_coupling_size_MHz": 0.308, "highest_NQR_line_MHz": 0.083}, "O4": {"Vzz_1e21_V_per_m2": -0.6, "asymmetry": 0.75, "isotope": "17O", "quadrupole_coupling_size_MHz": 0.373, "highest_NQR_line_MHz": 0.103}, "O5": {"Vzz_1e21_V_per_m2": -0.55, "asymmetry": 0.74, "isotope": "17O", "quadrupole_coupling_size_MHz": 0.338, "highest_NQR_line_MHz": 0.093}, "F1": {"Vzz_1e21_V_per_m2": -0.82, "asymmetry": 0.16}, "F2": {"Vzz_1e21_V_per_m2": -0.32, "asymmetry": 0.51}, "F3": {"Vzz_1e21_V_per_m2": -1.26, "asymmetry": 0.81}, "F4": {"Vzz_1e21_V_per_m2": -1.16, "asymmetry": 0.89}, "F5": {"Vzz_1e21_V_per_m2": 1.78, "asymmetry": 0.83}, "F6": {"Vzz_1e21_V_per_m2": -1.15, "asymmetry": 0.32}, "F7": {"Vzz_1e21_V_per_m2": 0.6, "asymmetry": 0.61}, "F8": {"Vzz_1e21_V_per_m2": 1.6, "asymmetry": 0.77}}}, "structure": {"cell": {"a": 29.314, "b": 5.771, "c": 5.823, "beta": 90.34}, "sites": [["La", "4c", 0.0492, 0, 0.2178], ["La", "4c", 0.0492, 0.4954, 0.7854], ["La", "4c", 0.1465, 0.9961, 0.7765], ["La", "4c", 0.1475, 0.5225, 0.2218], ["La", "4c", 0.2494, 0.4637, 0.7749], ["O", "2a", 0, 0.2442, 0], ["O", "2a", 0, 0.7443, 0], ["O", "4c", 0.099, 0.7558, -0.0001], ["O", "4c", 0.1011, 0.2565, 0.0061], ["O", "4c", 0.2002, 0.7344, 0.9667], ["F", "2b", 0, 0.2538, 0.5], ["F", "2b", 0, 0.7538, 0.5], ["F", "4c", 0.0932, 0.2311, 0.5055], ["F", "4c", 0.0954, 0.7327, 0.5041], ["F", "4c", 0.1759, 0.3774, 0.5998], ["F", "4c", 0.1748, 0.9034, 0.3953], ["F", "4c", 0.1988, 0.2353, 0.0352], ["F", "4c", 0.2491, 0.5602, 0.3669]], "relaxed_in": "r²SCAN", "starting_structure": "a guess, made by putting other elements into another crystal's structure, and relaxing or resizing it with learned potentials"}, "ground_state": {"method": "r²SCAN", "program": "dft", "energy_above_hull_meV_per_atom": 15, "magnetic_order": "none"}, "notes_on_the_results": {"notes": ["Where the asymmetry is near 1, Vzz's sign and axis say little."]}, "run_times": {"this_property": ["r²SCAN single point with electric field gradients (32 atoms, 80 k-points): 28 s on 16 vCPUs (AMD EPYC)."]}}